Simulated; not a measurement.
{"formula": "Y2Fe2Sn2C", "space_group": "C2/m", "property": "relaxed structure and formation energy", "method": {"name": "r²SCAN", "program": "dft", "known_error": "On magnetic metals in our tests, it missed measured formation enthalpies by 0.08 eV per atom and volumes by 2% on average. Its competing phases and elements may have used any of our builds. Put on one zero, their energies agreed within 0.13 meV per atom in nine of ten, but about one magnetic run in fifty ended in another state."}, "notes": ["A learned potential took the relaxation's first steps, and DFT finished it. No distortion of lower symmetry was looked for, except any that an order of spins or orbitals brings, so the crystal may be unstable against one.", "The values with spin–orbit coupling rest on a further run, with no atom moved and the spins started along c. All the others leave it out.", "The hull is built from a list of measured and predicted phases of these elements, in the same method. Most of those were relaxed by a learned potential and then loosely by DFT, which in a few left the potential's cell as it was.", "In our tests the cohesive energies of 22 transition metals missed by 0.4 eV per atom on average, and a compound carries its elements' errors in proportion.", "The states at the Fermi level are averaged over about 0.1 eV.", "Our list of phases has no other structure of this formula, so none was compared.", "r²SCAN puts the magnetic metals Cr, Fe and Co too low in energy beside many of their compounds, so one that has been made can seem unstable, most of all where that element is among its competing phases. In our tests, the formation energies of CoSb, Co₂P, Zr₂Co, HfCo₂, FeGe, FeSi and Cr₃Si lay about 0.1 to 0.2 eV per atom above measured ones, but those of Pt's alloys with Cr or Fe (CrPt₃, FePt, FePt₃ and Fe₃Pt) lay about as far below. r²SCAN puts grey tin, the reference for Sn, about 0.1 eV per atom too far below white tin, the metal (against the real difference in Mehl et al., arXiv:2010.07168). So a metal's formation energy can be about 0.1 eV too high for each Sn atom, as our fit to measured intermetallics also finds, with a wide scatter. That changes its energy above the hull only where elemental Sn is a competing phase.", "r²SCAN can give a metal moments that are too large, or that the real one lacks, and can choose the wrong order."], "values": {"formation_energy_eV_per_atom": -0.416, "energy_above_hull_meV_per_atom": 72, "cohesive_energy_eV_per_atom": 4.95, "band_gap_eV": 0.0, "states_at_fermi_level_per_eV_per_atom": 0.33, "unenhanced_sommerfeld_coefficient_mJ_per_K2_per_mol_of_atoms": 0.78, "density_g_per_cm3": 6.67, "volume_Å3_per_atom": 19.17, "magnetic_order": "antiferromagnetic", "kind_of_order_is_decided_in_this_method": true, "net_moment_μB_per_formula_unit": 0.0, "formation_energy_with_spin_orbit_eV_per_atom": -0.417, "band_gap_with_spin_orbit_eV": 0.0, "states_at_fermi_level_with_spin_orbit_per_eV_per_atom": 0.33, "dimensions_of_bonding": 3, "is_polar": false, "nearest_neighbours_Å": {"Fe–C": 1.9, "Y–C": 2.56, "Fe–Sn": 2.64}, "neighbours": {"Y": "2 C at 2.56 Å (96° apart), 5 Sn (1 at 3.05, 2 at 3.23 and 2 at 3.27 Å), 4 Fe (2 at 3.07 and 2 at 3.29 Å) and 1 Y at 3.43 Å", "Fe": "1 C at 1.90 Å, 3 Sn (2 at 2.64 and 1 at 2.74 Å), 2 Fe at 2.80 Å and 4 Y (2 at 3.07 and 2 at 3.29 Å)", "Sn": "3 Fe (2 at 2.64 and 1 at 2.74 Å), 1 Sn at 2.93 Å and 5 Y (1 at 3.05, 2 at 3.23 and 2 at 3.27 Å)", "C": "2 Fe at 1.90 Å (180° apart) and 4 Y at 2.56 Å [CFe₂Y₄ octahedron, angles 84 to 96°]"}, "lowest_mixture_of_other_formulas": [{"formula": "YSn", "space_group": "Cmcm", "share_of_atoms": 0.571, "formation_energy_eV_per_atom": -0.853, "structure_is_by_analogy": true}, {"formula": "Fe", "share_of_atoms": 0.286}, {"formula": "C", "share_of_atoms": 0.143}], "energy_above_that_mixture_meV_per_atom": 72}, "structure": {"cell": {"a": 11.308, "b": 3.797, "c": 7.549, "beta": 124.13}, "sites": [["Y", "4i", 0.4461, 0, 0.7378], ["Fe", "4i", 0.1861, 0, 0.0572], ["Sn", "4i", 0.1529, 0, 0.6693], ["C", "2a", 0, 0, 0]], "relaxed_in": "r²SCAN", "before_relaxation": {"source": "a calculated one from the Alexandria database", "space_group": "C2/m", "cell": {"a": 11.231, "b": 4.107, "c": 7.198, "beta": 127.3}, "sites": [["Y", "4i", 0.4555, 0, 0.7341], ["Fe", "4i", 0.1814, 0, 0.0739], ["Sn", "4i", 0.1665, 0, 0.7023], ["C", "2a", 0, 0, 0]]}}, "notes_on_the_results": {"notes": ["The formation energy is relative to hcp Y (ferromagnetic in r²SCAN, unlike the real metal; the moments lower that metal by about 40 meV per Y atom), ferromagnetic bcc Fe, grey Sn and graphite."]}, "run_times": {"relaxation_and_ground_state": ["The learned potential PET-OMat, first guess at the structure, which DFT may not use (7 atoms): 13 s on 4 vCPUs (AMD EPYC).", "r²SCAN single point, 19 runs (7 atoms): from 12 s (240 k-points, light settings) to 61 s (240 k-points, spin-polarised, light settings) on 4 vCPUs (Intel Xeon), summing to 9.9 min.", "r²SCAN single point, 28 runs (spin-polarised): from 7 s (14 atoms, 120 k-points, light settings) to 49 s (28 atoms, 72 k-points, light settings) on 16 vCPUs, summing to 8.5 min.", "r²SCAN relaxation, 14 runs (spin-polarised): from 14 s (7 atoms, 288 k-points, 4 steps) to 1.8 min (14 atoms, 168 k-points, 10 steps) on 16 vCPUs, summing to 10 min.", "r²SCAN single point with band energies (14 atoms, 400 k-points, bands at 277 k-points, spin-polarised): 79 s on 16 vCPUs (AMD EPYC).", "r²SCAN single point with density of states (14 atoms, 96 k-points, 768-point k-mesh for the density of states, spin-polarised): 68 s on 16 vCPUs (Intel Xeon).", "r²SCAN+SOC single point with density of states (14 atoms, 96 k-points, 768-point k-mesh for the density of states): 79 s on 16 vCPUs (AMD EPYC).", "Together these used 6.7 vCPU-hours."]}}